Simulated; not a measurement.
{"conductor": "MoSi2 (C11b)", "boundary": "(105)[010] symmetric tilt boundary", "disorientation_deg": 52, "series": ["The resistance of grain boundaries in MoSi2 (C11b): symmetric tilt about [010]", "The resistance of the (105)[010] symmetric tilt boundary in C11b conductors"], "method": "Landauer transmission at zero bias between two semi-infinite perfect crystals, from plane-wave PAW DFT in our DFT code, in r²SCAN, PBEsol and LAK (the meta-GGA of Lebeda, Aschebrock and Kümmel), all on one structure. The junction's potential comes from a slab of 145 atoms, with about 25 Å or more of each crystal, k-points that span 38 Å or more, a Gaussian smearing of 0.1 eV and no search for lower electronic states. The program then solved that slab again with Fermi–Dirac occupations at 300 K, on k-points that it chose for an error of 1% in the resistance (458 inequivalent ones in r²SCAN, where the table of runs counts the first run's). Each crystal's potential comes from a bulk run of its own. The plane waves fade out smoothly around 450 eV in r²SCAN, 300 eV in PBEsol and 570 eV in LAK. The conductance per area, G, is averaged over the electrons' energies at 300 K, with the atoms at rest, and is summed over 632 inequivalent k-points in r²SCAN, which the program refined. With G₁ and G₂ the perfect crystals' ballistic conductances, the specific resistance is 1/G − (1/G₁ + 1/G₂)/2, a formula that takes the arriving electrons' directions to be randomised. 1 fΩ m² is 10⁻¹⁵ Ω m².", "structure_found_by": "The clean boundary is flat, ordered and at 0 K. 721 trials on interatomic potentials, ranked by the learned potential PET-MAD, proposed its forms, at the crystal's own composition. r²SCAN relaxed the best in a periodic bicrystal, whose boundaries are about 13 Å apart, and this is the lowest that ended soundly, or the simplest that ties with it. It was then set between two perfect crystals at r²SCAN's lattice, which were held at the offset of that bicrystal's grains, and r²SCAN relaxed the 19 Å between them again, in a slab with about 7 Å or more of each.", "tests": "On 15 ordered grain boundaries in 11 conductors, 25 Å of each crystal in the slab changed the resistance by at most 0.5%. Relaxing a region about 10 Å thicker around each of those boundaries changed its resistance by at most 2%. As a second code, SIESTA with TBtrans repeated 200 of our smaller ordered boundaries in PBEsol, on the same structures and by the same formula. Of those, 95 had a guest, and 183 were drawn at random. It gave no result on 2 more. Our DFT code's whole resistance differed from SIESTA's by a median 1.3%, and by at most 20%.", "lab_check": "We found no usable measurement of the resistance of a boundary or fault in such a compound. On elemental metals' clean boundaries this method missed its lab check, as in earlier studies, since real polycrystals resisted up to several times as much.", "doubts": ["Some of these results are doubtful; see the notes after them."], "results": {"r²SCAN": {"specific_resistance_fOhm_m2": 12.6, "conductance_per_fOhm_m2": 0.05018, "perfect_crystal's_ballistic_conductance_per_fOhm_m2": 0.136, "percent_of_channels_reflected": 63.1, "program's_estimate_of_the_k_sum's_error_in_the_conductance_percent": 0.5}, "PBEsol": {"specific_resistance_fOhm_m2": 10.0, "conductance_per_fOhm_m2": 0.06058, "perfect_crystal's_ballistic_conductance_per_fOhm_m2": 0.154, "percent_of_channels_reflected": 60.8, "program's_estimate_of_the_k_sum's_error_in_the_conductance_percent": 0.7}, "LAK": {"specific_resistance_fOhm_m2": 15.4, "conductance_per_fOhm_m2": 0.04189, "perfect_crystal's_ballistic_conductance_per_fOhm_m2": 0.118, "percent_of_channels_reflected": 64.5, "program's_estimate_of_the_k_sum's_error_in_the_conductance_percent": 0.6}}, "range_across_methods_as_percent_of_their_mean": 42.3, "resistivity_that_one_such_boundary_across_a_line_every_10_nm_would_add_uOhm_cm": {"r²SCAN": 126, "PBEsol": 100, "LAK": 154}, "copper_calculated_likewise": {"boundary": "Σ5 (210)[001] symmetric tilt boundary", "specific_resistance_fOhm_m2": {"r²SCAN": 0.142, "PBEsol": 0.14, "LAK": 0.146}, "this_boundary's_over_that": {"r²SCAN": 89, "PBEsol": 71, "LAK": 110}}, "the_boundary": {"about": "In r²SCAN, for the clean boundary in the periodic bicrystal. A bond joins unlike atoms within 3.28 Å. An atom is disturbed if its neighbours lie, as a root mean square, over a tenth of the shortest bond from their places in either grain.", "lattice_constants_A": [3.202, 3.202, 7.818], "energy_J_m2": 1.661, "excess_volume_A3_per_A2": 0.24, "repeat's_area_A2": 28.5, "the_boundary's_plane_is": "a mirror", "disturbed_atoms_per_nm2": 24.5, "net_bonds_missing_per_nm2": 7.0, "shortest_distances_A": {"bicrystal": {"Mo–Mo": 3.14, "Mo–Si": 2.42, "Si–Si": 2.31}, "bulk": {"Mo–Mo": 3.2, "Mo–Si": 2.6, "Si–Si": 2.58}}}, "its_electrons": {"method": "r²SCAN", "percent_reflected_at_0.15_eV_below_the_Fermi_level_at_it_and_0.15_eV_above": [66, 63, 55], "least_and_most_Bader_charge_e": {"between_the_crystals": {"Si": [-0.13, -0.01], "Mo": [0.03, 0.24]}, "in_the_lower_crystal": {"Si": -0.08, "Mo": 0.15}}}, "structure": {"repeat_in_the_plane_A": [[3.2018, 0.0, 0.0], [-1.6009, 8.908, 0.0]], "lower_crystal": {"fills_the_heights_below_A": 3.632, "vectors_A": [[3.2018, 0.0, 0.0], [-1.6009, 8.908, 0.0], [0.0, -2.877, 1.405]], "atoms_A": [["Mo", 1.601, 1.162, 1.525], ["Si", 1.601, 2.312, 3.88], ["Si", 1.601, 3.442, 6.194]]}, "atoms_between_A": [["Si", 1.601, 2.317, 3.877], ["Mo", 0.0, 4.315, 4.345], ["Si", 1.601, 6.319, 4.785], ["Si", 0.0, 8.347, 5.276], ["Mo", 0.0, 1.446, 5.746], ["Si", 1.601, 3.445, 6.203], ["Si", 0.0, 5.46, 6.704], ["Mo", 1.601, 7.478, 7.123], ["Si", 1.601, 0.589, 7.587], ["Si", 0.0, 2.606, 8.122], ["Mo", 1.601, 4.58, 8.585], ["Si", 0.0, 6.594, 8.979], ["Si", 1.601, 8.644, 9.421], ["Mo", 1.601, 1.729, 9.991], ["Si", 0.0, 3.687, 10.549], ["Si", 1.601, 5.703, 10.881], ["Mo", 0.0, 7.752, 11.216], ["Si", 0.0, 0.843, 11.73], ["Si", 1.601, 2.985, 12.885], ["Si", 1.601, 7.049, 12.885], ["Mo", 0.0, 5.01, 12.885], ["Si", 0.0, 0.843, 14.04], ["Mo", 0.0, 7.752, 14.554], ["Si", 1.601, 5.703, 14.889], ["Si", 0.0, 3.687, 15.221], ["Mo", 1.601, 1.729, 15.778], ["Si", 1.601, 8.644, 16.349], ["Si", 0.0, 6.594, 16.791], ["Mo", 1.601, 4.58, 17.185], ["Si", 0.0, 2.606, 17.647], ["Si", 1.601, 0.589, 18.183], ["Mo", 1.601, 7.478, 18.647], ["Si", 0.0, 5.46, 19.066], ["Si", 1.601, 3.445, 19.566], ["Mo", 0.0, 1.446, 20.024], ["Si", 0.0, 8.347, 20.493], ["Si", 1.601, 6.319, 20.985], ["Mo", 0.0, 4.315, 21.424], ["Si", 1.601, 2.317, 21.893]], "upper_crystal": {"fills_the_heights_above_A": 22.137, "vectors_A": [[-3.2018, 0.0, 0.0], [1.6009, -8.908, 0.0], [0.0, 2.877, 1.405]], "atoms_A": [["Mo", 0.0, 7.746, 14.41], ["Si", 0.0, 6.596, 16.765], ["Si", 0.0, 5.466, 19.079]]}}, "notes_on_the_results": {"doubts": ["In r²SCAN, PBEsol and LAK: a crystal has few channels. ", "In the transmission's longer slab r²SCAN leaves a force of 0.12 eV/Å on a relaxed atom."]}, "run_times": ["r²SCAN relaxation between two leads, in our DFT code (69 atoms): 11 s on one H200.", "r²SCAN transmission in our DFT code (145 atoms): 350 s on one H200.", "PBEsol transmission in our DFT code (145 atoms): 183 s on one H200.", "LAK transmission in our DFT code (145 atoms): 1,530 s on one H200."]}